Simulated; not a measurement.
{"formula": "C15H12N6OPbS2", "space_group": "P-1", "property": "refractive index and optical absorption", "method": {"name": "r²SCAN+rVV10 by independent particles, moved to HSE06's gap, without excitons, local fields, phonons or spin–orbit coupling", "program": "dft", "known_error": "In our tests on 54 crystals with direct gaps over 1.2 eV, it missed the refractive index measured below the gap by 3% on average, while Abbe numbers were about a quarter too high, and absorption near the edge was often only half the measured."}, "notes": ["Local fields would lower the index and the absorption most for light polarised perpendicular to its chains. If p, d or f levels of Pb form a band edge, spin–orbit coupling mixes them, which can brighten a weak or forbidden transition, though not one that parity forbids, and can shrink the spread between polarisations.", "The onsets share the error of HSE06's gap. In our tests on 150 semiconductors to which it gave 1 to 4 eV, HSE06 missed the measured gap by 0.3 eV on average, and was up to about 1 eV too narrow in ionic ones.", "Coordinates of k are in the reciprocal axes of the conventional cell.", "The remaining notes are on the crystal's structure and ground state.", "The gap in r²SCAN+rVV10 is typically 20 to 30% too narrow, by our tests."], "values": {"refractive_index_at_long_wavelengths": 1.91, "electronic_permittivity": 3.63, "refractive_index_at_589_nm": 1.98, "refractive_index_at_589_nm_by_polarisation": {"at 38° from b": 1.81, "at 22° from a": 1.99, "at 33° from c": 2.13}, "birefringence_at_long_wavelengths": 0.27, "birefringence_at_589_nm": 0.321, "abbe_number": 15, "onset_of_direct_absorption_at_1_per_μm_eV": 3.28, "onset_above_band_gap_eV": 0.06, "onset_of_direct_absorption_at_10_per_μm_eV": 3.94, "direct_absorption_at_589_nm_per_μm": 0, "efficiency_of_an_ideal_solar_cell_0.5_μm_thick_by_direct_absorption_percent": 2.3}, "structure": {"cell": {"a": 8.81, "b": 8.954, "c": 10.921, "alpha": 84.27, "beta": 89.14, "gamma": 84.11}, "sites": [["Pb", "2i", 0.1286, 0.288, 0.2104], ["C", "2i", 0.0249, 0.8872, 0.1745], ["C", "2i", 0.0423, 0.167, 0.9247], ["C", "2i", 0.0731, 0.0671, 0.7229], ["C", "2i", 0.1072, 0.7607, 0.5469], ["C", "2i", 0.1579, 0.5896, 0.386], ["C", "2i", 0.1784, 0.4763, 0.8887], ["C", "2i", 0.1818, 0.898, 0.1696], ["C", "2i", 0.1864, 0.8, 0.9739], ["C", "2i", 0.1956, 0.1629, 0.6785], ["C", "2i", 0.2143, 0.6924, 0.4574], ["C", "2i", 0.2638, 0.8527, 0.068], ["C", "2i", 0.3686, 0.7149, 0.4469], ["C", "2i", 0.3916, 0.5374, 0.2957], ["C", "2i", 0.4084, 0.0972, 0.3439], ["C", "2i", 0.4575, 0.6366, 0.3636], ["O", "2i", -0.0051, 0.6949, 0.5831], ["N", "2i", 0.0356, 0.7918, 0.9769], ["N", "2i", 0.0472, 0.9424, 0.6809], ["N", "2i", 0.0768, 0.5165, 0.8199], ["N", "2i", 0.1376, 0.8921, 0.5878], ["N", "2i", 0.2443, 0.5131, 0.3075], ["N", "2i", 0.3316, 0.0627, 0.4291], ["H", "2i", 0.0395, 0.5674, 0.3936], ["H", "2i", 0.1645, 0.1745, 0.926], ["H", "2i", 0.1872, 0.1929, 0.5793], ["H", "2i", 0.1871, 0.2659, 0.7244], ["H", "2i", 0.2175, 0.956, 0.5427], ["H", "2i", 0.2382, 0.9371, 0.2461], ["H", "2i", 0.246, 0.7634, 0.8929], ["H", "2i", 0.308, 0.1002, 0.6955], ["H", "2i", 0.3862, 0.8573, 0.0619], ["H", "2i", 0.4189, 0.7899, 0.5029], ["H", "2i", 0.4221, 0.3502, 0.6474], ["H", "2i", 0.4586, 0.4734, 0.2309], ["S", "2i", 0.3193, 0.4156, 0.9797], ["S", "2i", 0.5062, 0.1472, 0.2215]], "relaxed_in": "r²SCAN+rVV10", "starting_structure": "a measured one from the Crystallography Open Database"}, "ground_state": {"method": "r²SCAN+rVV10", "program": "dft", "energy_above_hull_meV_per_atom": 252, "magnetic_order": "none"}, "notes_on_the_results": {"notes": ["Every transition is moved up by 0.78 eV, which makes the least direct gap 3.24 eV, as in HSE06. The band gap in HSE06 is 3.21 eV, and without phonons nothing is absorbed between the two.", "The transition across r²SCAN+rVV10's least direct gap, at the zone-boundary point k = (0.5, 0, 0), is forbidden or nearly so: its Kane energy 2|p|²/m is under 0.01 eV. The first transition at that point whose mean Kane energy is 1 eV or more lies 0.82 eV higher.", "Some polarisation reaches 1 per μm at 3.26 eV, and at 3.40 eV all of them do, a spread of 0.15 eV. The first polarisation lies at 38° from b and the last at 41° from c, 88° apart.", "Up to 10 eV, the mean ε₂, smoothed by 0.1 eV, has peaks of 3.2 at 4.2 eV, 4.8 at 5.7 eV and 6.3 at 6.5 eV."]}, "run_times": {"this_property": ["HSE06 single point with band energies (74 atoms, 8 k-points, bands at 4 k-points): 31 s on 32 vCPUs (AMD EPYC).", "r²SCAN+rVV10 single point with independent-particle optics (74 atoms, 24 k-points, 329 bands, k·p interpolation between the k-points): 85 s on 16 vCPUs (Intel Xeon).", "r²SCAN+rVV10 single point with independent-particle optics (74 atoms, 24 k-points, 1 k-point for the optics, 99 empty bands): 32 s on 16 vCPUs (AMD EPYC).", "Together these used 48 vCPU-minutes."]}}